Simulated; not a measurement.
{"formula": "ErZn12", "space_group": "I4/mmm", "property": "surface energy and work function", "of": {"face": "(1 1 0)", "terminations": ["2 Zn, with 2 Zn at 0.90 Å and 2 Zn at 1.75 Å beneath it as cut", "2 Zn, with 2 Zn at 0.84 Å and ErZn2 at 2.18 Å beneath it as cut"]}, "method": {"name": "r²SCAN on a slab", "program": "our DFT code", "known_error": "In our r²SCAN tests, work functions were 0.2 eV too low on average and up to 0.7 (37 faces of 16 crystals), and five elements' mean surface energies within 21% of measurement; compounds' are untested."}, "notes": ["The surface stress is rough: in our test on one face of a metal, it went from 0.8 to 1.9 N/m with the mesh and the thickness.", "The cut breaks 57.1 Zn–Zn (2.54 to 3.13 Å) and 6.3 Er–Zn (3.34 Å) bonds per nm², for the two new faces together.", "The slab's two sides differ, so its energy and stress are their means, and any pair of numbers is in the order of the terminations.", "The slab is bare and stoichiometric. A learned potential (PET-OMat) chose its cut and starting positions, from which r²SCAN relaxed it, with its middle held. A reconstruction may have been missed, and no other thickness was tried.", "The remaining notes are on the crystal's structure and ground state.", "Er is calculated as trivalent, with its 4f electrons held in the core, so their moment and levels are left out. Its PAW file is pslibrary's, regenerated with an added f projector that was set by agreement with VASP."], "structure": {"cell": {"a": 8.725, "c": 5.112}, "sites": [["Er", "2a", 0, 0, 0], ["Zn", "8f", 0.25, 0.25, 0.25], ["Zn", "8i", 0.354, 0, 0], ["Zn", "8j", 0.2831, 0.5, 0]], "relaxed_in": "r²SCAN", "starting_structure": "a measured one from the Crystallography Open Database", "slab": {"atoms": 26, "thickness_A": 12.3, "surface_cell": {"a": 5.11, "b": 6.68, "gamma": 67.5}}}, "values": {"mean_surface_energy_J_per_m2": 1.33, "work_function_eV": [4.64, 4.36], "mean_tensile_surface_stress_averaged_over_directions_N_per_m": 1.9, "outer_atoms_move_out_from_slab_middle_A": [{"Zn": 0.04}, {"Zn": -0.13}]}, "ground_state": {"method": "r²SCAN", "program": "our DFT code", "energy_above_hull_meV_per_atom": 0, "magnetic_order_without_4f_moments": "none"}, "notes_on_the_results": {"notes": ["Another cut of this face gives 1.28 J/m², as the mean of its two sides.", "Another cut of this face gives 1.36 J/m², as the mean of its two sides.", "Another cut of this face gives 1.31 J/m²."]}, "run_times": {"this_property": ["The learned potential PET-OMat, first guess at the structure, which DFT may not use (13 atoms): 9 s on 4 vCPUs (Intel Xeon).", "The learned potential PET-OMat, screening and relaxations of candidate slabs, 3 runs (at most 112 atoms): from 86 s (1 face) to 8.3 min (12 faces) on 16 vCPUs (AMD EPYC), summing to 11 min.", "Our DFT code, r²SCAN relaxation in a fixed cell, 2 runs (cell with vacuum, 5 steps): 6 s (39 atoms, 36 k-points) and 10 s (78 atoms, 20 k-points) on one H100 GPU.", "Our DFT code, r²SCAN relaxation in a fixed cell, 6 runs (cell with vacuum): from 58 s (26 atoms, 64 k-points, 4 steps) to 6.6 min (78 atoms, 18 k-points, 5 steps) on 16 vCPUs, summing to 15 min.", "Our DFT code, r²SCAN single point, 2 runs: 82 s (13 atoms, 1,215 k-points) and 5.3 min (39 atoms, 81 k-points, cell with vacuum) on 4 vCPUs (Intel Xeon 6975P-C).", "Our DFT code, r²SCAN single point, 12 runs: from 16 s (13 atoms, 11×11×11 k-mesh) to 5.8 min (78 atoms, 45 k-points, cell with vacuum) on 16 vCPUs, summing to 27 min.", "Our DFT code, r²SCAN single point (26 atoms, 630 k-points): 6 s on one H100 GPU.", "Together these used 15 vCPU-hours and 23 s of an H100.", "These runs were for 8 cuts of its faces together."]}}